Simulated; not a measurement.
{"formula": "Sr2Pd2Ag", "space_group": "Immm", "property": "plasma frequency and Fermi velocity", "method": {"name": "r²SCAN", "program": "The DFT code and BoltzTraP2 26.3.1", "known_error": "In our tests on 28 metals, its plasma frequencies missed the measured ones by 13% in the median and were mostly too high, most of all in the magnets Fe and FeSn, at 1.7 and 2.6 times the measured."}, "notes": ["BoltzTraP2 interpolated the bands from 250 irreducible k-points. The sums over the Fermi surface are at 300 K, without spin–orbit coupling. The plasma frequency is Drude's, unscreened. All electrons are taken to have one mean free path λ, which isn't calculated. Correlations that make electrons heavier are left out."], "structure": {"cell": {"a": 4.642, "b": 5.855, "c": 8.981}, "sites": [["Sr", "4i", 0, 0, 0.2999], ["Pd", "4g", 0, 0.263, 0], ["Ag", "2b", 0, 0.5, 0.5]], "relaxed_in": "r²SCAN", "starting_structure": "a calculated one from the Alexandria database"}, "values": {"plasma_frequency_eV": 4.28, "rms_fermi_velocity_1e5_m_per_s": 7.55, "resistivity_times_mean_free_path_1e-16_ohm_m2": 20.7, "lowest_plasma_frequency_eV": 3.72, "highest_plasma_frequency_eV": 4.62, "resistivity_times_mean_free_path_along_best_axis_1e-16_ohm_m2": 18.7, "resistivity_times_mean_free_path_along_worst_axis_1e-16_ohm_m2": 26.1}, "ground_state": {"method": "r²SCAN", "program": "dft", "energy_above_hull_meV_per_atom": 0, "magnetic_order": "none"}, "notes_on_the_results": {"notes": ["The plasma frequency is 4.62 eV along b, 4.45 along a and 3.72 along c, with a root mean square of 4.28. On their own k-mesh, these sums have 0.30 states per eV and atom at the Fermi level.", "The resistivity times λ is 18.7 × 10⁻¹⁶ Ω m² along a, 18.9 along b and 26.1 along c, with a harmonic mean of 20.7."]}, "run_times": {"this_property": ["r²SCAN single point with band energies, 2 runs (5 atoms, 432 k-points): 17 s (bands at 110 k-points) and 20 s (bands at 250 k-points) on 4 vCPUs (AMD EPYC).", "r²SCAN single point with band energies (5 atoms, 432 k-points, bands at 320 k-points): 11 s on 16 vCPUs (AMD EPYC).", "BoltzTraP2, band interpolation and Boltzmann transport, 2 runs (5 atoms, 3 bands): 9 s (250 irreducible k-points) and 11 s (110 irreducible k-points) on 4 vCPUs (AMD EPYC).", "Together these used 6.7 vCPU-minutes."]}}